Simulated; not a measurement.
{"material": "Fm-3m ZrO₂(110) on Fm-3m Ni(110)", "what": "A dielectric film's permittivity, and the inverse capacitance of its ideal interface, calculated in r²SCAN+rVV10", "check_against_measurements": "The interface capacitance from this method failed its check against measurements, so it is only an ideal, abrupt interface's and shouldn't be taken for a real device's. On six measured capacitors it did worse than guessing, being about 60 m²/F too low for two of amorphous Al₂O₃, for which sapphire stood in, and from 7 too low to 9 too high for the others. The permittivities were far better than guessing, but also missed the bars that were set beforehand: the static one through a few crystals with soft modes, and the electronic one narrowly.", "cell": {"method": "Both lattices are from r²SCAN+rVV10 in VASP, and the electrode is strained to fit the film. This is the pair's smallest fit, whose faces needn't be those that would grow. The learned potential PET-MAD, with D3's dispersion, relaxed 32 placings and chose the endings and how the two lie. The potential has no spin, so it held the electrode rigid, with stand-ins for any Fe or Co. r²SCAN+rVV10 in our DFT code then relaxed the stack to 0.01 eV/Å, within any symmetry that it nearly had, and with the electrode's last 3 Å held where that potential left it. In DFT the electrode started as a ferromagnet. It wasn't searched for unstable modes, and nothing tests whether the two would react.", "film": {"bulk_lattice_lengths_A": [5.081, 5.081, 5.081], "atoms": 36, "thickness_between_outer_atoms_A": 19.8, "plane_at_the_interface_before_relaxing": "1 Zr and 2 O"}, "electrode": {"bulk_lattice_lengths_A": [3.469, 3.469, 3.469], "atoms": 16, "thickness_between_outer_atoms_A": 8.3, "plane_at_the_interface_before_relaxing": "2 Ni", "strain_in_the_plane": "+3.6% and +3.6%"}, "shortest_distance_across": "1.93 Å, from the electrode's Ni to the film's O"}, "definitions": "The permittivity is along the film's normal. For a film of thickness t, 1/C per area is t/(ε ε₀) plus this one interface's inverse capacitance, and a capacitor's other interface adds its own. t counts from where the film would begin if all its atoms had the density of its middle, and each Å by which that plane is moved into the film adds 11.29/ε m²/F. A negative value only means that the film acts thinner than t. The added oxide thickness is the same quantity in Å of SiO₂. The electrode's imperfect screening is included. A small part of that, the Fermi level's rise within its bands, was worked out from its levels outside the program. Here t counts from 0.99 Å above the electrode's highest atom. Our DFT code's own output counts t from the input's dielectric_boundary, midway between the two sides, and lacks that small part, so it prints another value.", "with_relaxed_ions": {"method": "r²SCAN+rVV10, on 7×5 k-points with 0.15 eV of Gaussian smearing. A charged sheet over the film draws in 3×10¹² electrons per cm², and the values come from a straight line through the potential's change in the film. The ions relax in its field, at 0 K, with the film free along its normal and in shear but clamped in its plane. Constant forces cancel those that the first relaxation left.", "program": "Our DFT code (PAW, 500 eV)", "known_error": "The permittivity was a median of 4% from measurements at room temperature, on 39 crystals, but four of the five measured above 30 came out 18 to 110% too high. The inverse capacitance failed its check, and in trials on about 40 stacks a thicker film, a tighter relaxation or an electrode's finer k-mesh moved it by up to 0.8 m²/F, but for one that then fell into another structure.", "warnings": ["Some of these results are doubtful; see the notes after them."], "moment_of_the_cell_bohr_magnetons": 12.1, "errors_from_the_lines_bend_and_any_leak_alone": {"permittivity": 0.9, "inverse_capacitance_m2_per_F": 0.09}, "static_permittivity": 36.7, "inverse_interface_capacitance_m2_per_F": 1.1, "added_oxide_thickness_A": 0.4, "notes_on_the_results": {"warnings": ["The gate stack's results may be inaccurate because the permittivity varies by 2.6% near the middle of the film. Use a thicker film of one material.", "So high a permittivity rests on a soft mode, and is very sensitive to the lattice and the temperature."]}}, "with_frozen_ions": {"method": "r²SCAN+rVV10, on 7×5 k-points with 0.15 eV of Gaussian smearing. A charged sheet over the film draws in 3×10¹² electrons per cm², and the values come from a straight line through the potential's change in the film. The ions are frozen.", "program": "Our DFT code (PAW, 500 eV)", "known_error": "The permittivity was 5% too high on average, against 36 measured crystals. This inverse capacitance wasn't compared with measurements. A k-mesh twice as fine moved it by up to 0.3 m²/F on ten electrodes. VASP repeated it within 0.5 on five of the six stacks that had a value in both codes.", "moment_of_the_cell_bohr_magnetons": 12.1, "errors_from_the_lines_bend_and_any_leak_alone": {"permittivity": 0.01, "inverse_capacitance_m2_per_F": 0.06}, "electronic_permittivity": 5.33, "inverse_interface_capacitance_m2_per_F": -0.3, "added_oxide_thickness_A": -0.1}, "bulk_crystal": {"method": "The dielectric response of the film's bulk crystal in r²SCAN+rVV10, along the film's normal, at 0 K and in a fixed cell", "program": "our DFT code", "known_error": "Against measurements, the electronic value was 5% too high on average (41 crystals). The static one was a median of 5% off (43), but up to 60% too high where a mode is soft, and over three times too high in rutile.", "pressure_at_this_lattice_GPa": -0.4, "static_permittivity": 37.8, "electronic_permittivity": 5.33}, "structure": {"about": "As relaxed above. The first 36 atoms are the film's.", "cell_in_the_plane_A": [[3.593, 0.0], [0.0, 5.081]], "symbols": "Zr O O Zr O O Zr O O Zr O O Zr O O Zr O O Zr O O Zr O O Zr O O Zr O O Zr O O Zr O O Ni Ni Ni Ni Ni Ni Ni Ni Ni Ni Ni Ni Ni Ni Ni Ni", "positions_A": "1.80 2.55 35.75; 0.00 3.78 36.01; 3.59 1.33 36.01; 0.00 5.09 34.38; 1.80 1.27 34.18; 1.80 3.83 34.18; 1.80 2.55 32.30; 0.00 3.82 32.39; 0.00 1.29 32.39; 0.00 0.01 30.65; 1.80 1.28 30.59; 1.80 3.82 30.59; 1.80 2.55 28.76; 0.00 3.82 28.80; 0.00 1.28 28.80; 0.00 0.01 27.02; 1.80 1.28 27.00; 1.80 3.82 27.00; 1.80 2.55 25.19; 0.00 3.82 25.21; 0.00 1.28 25.21; 0.00 0.01 23.43; 1.80 1.28 23.41; 1.80 3.82 23.41; 1.80 2.55 21.59; 0.00 3.82 21.62; 0.00 1.28 21.62; 0.00 0.01 19.86; 1.80 1.28 19.82; 1.80 3.83 19.82; 1.80 2.55 17.96; 0.00 3.82 18.03; 3.59 1.29 18.03; 3.59 5.09 16.35; 1.80 1.27 16.24; 1.80 3.84 16.24; 0.00 2.55 6.00; 1.80 1.28 7.18; 0.00 2.55 8.36; 1.80 1.28 9.57; 0.00 2.55 10.78; 1.80 1.28 11.98; 0.00 2.55 13.19; 1.80 1.31 14.32; 0.00 0.01 6.00; 1.80 3.82 7.18; 0.00 0.01 8.36; 1.80 3.82 9.57; 0.00 0.01 10.79; 1.80 3.83 11.98; 0.00 0.01 13.24; 1.80 3.80 14.32"}, "run_times": ["structure search with the learned potential PET-MAD and D3 (52 atoms): 161 s on 16 vCPUs (AMD EPYC).", "r²SCAN+rVV10 relaxation of the stack in our DFT code (52 atoms): 158 s on 16 vCPUs (AMD EPYC).", "r²SCAN+rVV10 gating of the stack with frozen ions in our DFT code (52 atoms): 340 s on 16 vCPUs (AMD EPYC).", "r²SCAN+rVV10 gating of the stack with relaxed ions in our DFT code (52 atoms): 735 s on 16 vCPUs (AMD EPYC).", "r²SCAN+rVV10 dielectric response of the bulk crystal in our DFT code (3 atoms): 14 s on 16 vCPUs (AMD EPYC)."]}